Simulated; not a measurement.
{"step": "Al(Me-amd)(C2H5)* → Al(C2H5)* + Me-amd*", "abbreviations": {"Me-amd": "N,N'-dimethylacetamidinate, C4H9N2"}, "face": "Ni₂Al₃(10-11)", "about": "Part of a network of reactions for the thermal atomic layer deposition of Ni2Al3 on itself. The slab was cut from the crystal at rev-vdW-DF2's lattice (a = 4.023, c = 4.895 Å), and is 8.5 Å thick, with its lowest 56% of atoms held and Al outermost. In rev-vdW-DF2 it had the lowest surface energy of 27 endings of 9 low-index faces that aren't polar, each in its smallest cell, at chemical potentials midway between those of the film's equilibria with its two neighbouring solids. In rev-vdW-DF2's tests of this slab with Cl, CO and an adatom, a finer k-mesh than the energies' moved an energy of adsorption by up to 0.01 eV (0.9%), a wider cell (where the site was the same) by 0.01 eV (0.9%), and more held layers by 0.04 eV (2.9%), where the percentages are of those energies' mean size.", "method": "Plane-wave PAW DFT in our DFT code. rev-vdW-DF2 made the structures and vibrations, from starts that learned potentials proposed, and r²SCAN+rVV10, optB88-vdW and RPBE are single points on those structures. optB88-vdW is close kin to rev-vdW-DF2, so their agreement shows little, and RPBE has no dispersion, so it binds large fragments too weakly. A star marks what is adsorbed. Each fragment is alone in its cell on a clean face, where a film that grows is crowded and rough. Energies are electronic, with no zero-point energy unless they say so. The slab is Al60Ni30, with its lowest 50 atoms held, in a cell of 1.21 nm² by 27.5 Å, with a dipole correction. Its k-mesh is 2×2 shifted for structures and 3×3 for energies, which are extrapolated from a Gaussian smearing of 0.2 eV. Each energy had a search for lower electronic states. rev-vdW-DF2's also tested for a magnet, and the other methods have spin only where it found one. Wavenumbers are with the slab held still, so by the reduced mass the stretch of a bond to one of its atoms is too low, by up to about half where that atom is much the lighter. Reactants and products are each at their lowest found, and apart, from runs that aren't among those timed here. Atoms count as bonded within 1.22 times the sum of their covalent radii plus 0.1 Å, and hollows of different stacking aren't told apart.", "search": "The learned potential PET-MAD began 32 scans, and refined the lowest. Another learned potential climbed from 32 copies of the lowest tops. DFT tried 2 of the lowest paths, and a lower one may exist. Moves between sites and conformers are taken to be faster than the step. One calculator jumped between all these structures, which is the likely cause of any warning on its trajectory's energy.", "known_errors": ["Against 15 barriers of small molecules on Ru, Rh, Ir and NiAl, derived from measurements (three are those of functionals that match molecular beams, one of them RPBE), the mean absolute error was 0.41 eV (46% of the mean size) in rev-vdW-DF2, 0.50 (55%) in r²SCAN+rVV10, 0.35 (39%) in optB88-vdW and 0.16 (18%) in RPBE. On average rev-vdW-DF2 put the 7 from the gas 0.56 eV (77%) too low, the 5 splittings on the surface 0.29 eV (31%) too low and the 3 recombinations 0.28 eV (22%) too high. In rev-vdW-DF2, 29 differences between them of over 0.2 eV (0.87 on average) were 58% off, and 86% had the right sign. So rev-vdW-DF2 missed our pass mark (0.2 eV and 25%, with differences under 50% off and 85% right in sign). RPBE met it. Trends between faces are barely tested. No measured case had a halogen, a precursor or a large ligand, or was on Mo or a silicide.", "In all 26 whole reactions that were checked against tabulated enthalpies (of metal halides, carbonyls and RuO₄), all four methods put the way from the gaseous precursor to the film too far uphill, by a mean 1.6 to 1.9 eV a molecule (47% to 57% of the mean size). Their spread doesn't show this error, and how it's shared among the steps is unknown.", "A random 162 steps were searched again on PET-MAD alone, about three times as hard and from another seed. In rev-vdW-DF2 its top was over 0.1 eV lower (about 14% of a typical barrier) in 24, and that much higher in 11. Only 10 of the lower ones were converged saddles that lead to the products, and those were at most 0.5 eV lower.", "As a test of the program alone, VASP made r²SCAN+rVV10 single points on the same structures for 1099 steps of smaller fragments without spin. Its barriers differed from our DFT code's by a mean 0.004 eV (0.6% of their mean size), and by at most 0.03."], "outcome": "The top is a saddle that was converged on DFT's forces, with a negative curvature along its mode. DFT relaxations from its two sides gave the structures before and after it. Those could stop at 0.05 eV/Å, so either may be a shelf and no true minimum. It's the highest point of a path of several stages, not all of which DFT followed. The reactants are still whole on both sides of this saddle, so it only changes how they're bound. A further search went on from there towards the products, and its top lies 0.19 eV lower in rev-vdW-DF2.", "top_above_the_reactants_eV": {"rev-vdW-DF2": 1.0, "r²SCAN+rVV10": 1.08, "optB88-vdW": 1.07, "RPBE": 0.84, "range": "0.24 eV, 24% of their mean size (0.08 eV without RPBE)"}, "reaction_energy_eV": {"rev-vdW-DF2": 0.0, "r²SCAN+rVV10": -0.07, "optB88-vdW": 0.06, "RPBE": -0.53, "range": "0.59 eV, 358% of their mean size (0.13 eV without RPBE)", "signs": "differ"}, "rates": {"about": "By transition-state theory, at kT/h over the highest in free energy of the top and the two sides, with no tunnelling, diffusion or count of equivalent paths. Where two fragments meet, a constant is per site, and is to be multiplied by both coverages. The adsorbate's atoms vibrate harmonically on a rigid slab, with imaginary modes and those under 50 cm⁻¹ raised to that, which understates the entropy of what is loosely bound.", "°C": [200, 300, 400], "forward": {"rev-vdW-DF2_zero_point_change_to_the_top_eV": 0.0, "rev-vdW-DF2_prefactor_over_the_top_at_300_°C_per_s": "3.0e+13", "log10_rate_constant_per_s": {"rev-vdW-DF2": [2.8, 4.7, 6.0], "r²SCAN+rVV10": [1.9, 4.0, 5.4], "optB88-vdW": [2.0, 4.0, 5.5], "RPBE": [4.5, 6.1, 7.2], "range": [2.6, 2.1, 1.8], "range_without_RPBE": [0.9, 0.7, 0.6]}}, "backward": {"rev-vdW-DF2_zero_point_change_to_the_top_eV": -0.03, "rev-vdW-DF2_prefactor_over_the_top_at_300_°C_per_s": "8.1e+11", "log10_rate_constant_per_s": {"rev-vdW-DF2": [1.6, 3.4, 4.7], "r²SCAN+rVV10": [0.0, 2.1, 3.6], "optB88-vdW": [1.5, 3.3, 4.6], "RPBE": [-2.3, 0.2, 2.0], "range": [3.9, 3.2, 2.7], "range_without_RPBE": [1.6, 1.3, 1.1]}}}, "in_rev-vdW-DF2": {"apart": {"Al(Me-amd)(C2H5)*": "Al to 3 Al; N to 1 Al (×2); C to 1 Al", "Al(C2H5)*": "Al to 4 Al", "Me-amd*": "N to 1 Al (×2)"}, "along_the_path": {"before": {"eV_against_the_top_on_the_structures_mesh": -0.2, "parting_Al1–N13_Å": 2.14, "bonded": "Al to 2 Al; N to 1 Al (×2)"}, "top": {"eV_against_the_top_on_the_structures_mesh": 0.0, "parting_Al1–N13_Å": 2.48, "bonded": "Al to 3 Al; N to 1 Al (×2)"}, "after": {"eV_against_the_top_on_the_structures_mesh": -0.04, "parting_Al1–N13_Å": 2.98, "bonded": "Al to 2 Al; N to 1 Al (×2)"}}, "at_the_top": {"bonds_to_the_slab_Å": {"Al1–Al(s)": [2.63, 2.65, 3.16], "N13–Al(s)": [2.04], "N19–Al(s)": [2.1]}, "own_bonds_Å": {"Al1–C2": 1.99, "C2–C5": 1.54, "Al1–N13": 2.48, "C9–N13": 1.47, "N13–C14": 1.34, "C14–C15": 1.5, "Al1–N19": 2.2, "C14–N19": 1.37, "N19–C20": 1.47}, "bader_charge_e": -0.73, "bader_charges_e": {"Al1": 1.15, "C2": -0.64, "C5": 0.04, "C9": 0.3, "N13": -1.39, "C14": 0.89, "C15": 0.02, "N19": -1.43, "C20": 0.29}, "work_function_eV": {"clean": 3.87, "with_it": 3.12}, "largest_move_of_a_slab_atom_Å": 0.28, "wavenumbers_cm-1": "76i 40 56 74 80 96 115 127 153 162 173 211 223 230 235 252 259 294 327 342 378 503 533 552 570 595 772 896 924 931 984 989 1013 1086 1097 1106 1122 1130 1168 1213 1318 1346 1353 1359 1394 1401 1405 1420 1430 1435 1437 1445 1449 1456 1463 2900 2906 2912 2914 2924 2934 2964 2975 2977 2980 2998 3000 3009 3049", "structure_Å": "Al1 0.00 0.00 2.18; C2 0.52 0.29 4.08; H3 -0.09 1.09 4.53; H4 1.54 0.71 3.99; C5 0.56 -0.94 5.01; H6 1.11 -1.77 4.55; H7 -0.45 -1.31 5.24; H8 1.05 -0.71 5.97; C9 -1.61 -3.05 2.94; H10 -0.72 -3.60 2.58; H11 -2.49 -3.70 2.78; H12 -1.48 -2.85 4.01; N13 -1.70 -1.80 2.17; C14 -2.42 -0.80 2.70; C15 -3.35 -0.99 3.86; H16 -2.85 -0.76 4.82; H17 -4.20 -0.30 3.77; H18 -3.72 -2.02 3.90; N19 -2.15 0.44 2.18; C20 -2.64 1.59 2.96; H21 -3.71 1.77 2.81; H22 -2.10 2.48 2.60; H23 -2.43 1.47 4.03; Al(s) 0.40 1.46 0.00; Al(s) 1.16 -1.25 0.17; Al(s) -2.25 0.84 0.12; Al(s) -1.68 -2.06 0.14"}}, "run_times": ["a search for a fragment's poses with the learned potential PET-MAD (113 atoms): 1,474 s on 16 vCPUs (AMD EPYC).", "a search for a step's saddles with the learned potential PET-MAD, 2 runs (113 atoms): 1,193 to 2,878 s each on 16 vCPUs (AMD EPYC).", "rev-vdW-DF2 search for a saddle and its ends in our DFT code, with the learned potential PET-MAD choosing the steps, 2 runs (113 atoms): 664 to 2,280 s each on 16 vCPUs (AMD EPYC, Intel Xeon).", "rev-vdW-DF2 relaxation of a slab in our DFT code (90 atoms): 31 s on 16 vCPUs (AMD EPYC).", "rev-vdW-DF2 single point on a slab in our DFT code, with a search for lower electronic states, 3 runs (90 to 113 atoms): 22 to 587 s each on 16 vCPUs (AMD EPYC, Intel Xeon).", "r²SCAN+rVV10 single point on a slab in our DFT code, with a search for lower electronic states, 2 runs (90 to 113 atoms): 209 to 399 s each on 16 vCPUs (Intel Xeon).", "optB88-vdW single point on a slab in our DFT code, with a search for lower electronic states, 2 runs (90 to 113 atoms): 42 to 123 s each on 16 vCPUs (AMD EPYC, Intel Xeon).", "RPBE single point on a slab in our DFT code, with a search for lower electronic states, 2 runs (90 to 113 atoms): 47 to 205 s each on 16 vCPUs (AMD EPYC, Intel Xeon).", "searches for saddles and their ends with a learned potential, and not DFT (113 atoms): 28 s on one shared H100.", "rev-vdW-DF2 force constants of an adsorbate by finite differences in our DFT code, 4 runs (113 atoms): 651 to 1,126 s each on 16 vCPUs (AMD EPYC, Intel Xeon)."]}